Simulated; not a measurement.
{"formula": "FeGeF6", "space_group": "P-1", "property": "a calculation that gave no result", "of": {"calculation": "the vibrations' shifts with pressure"}, "method": {"name": "the vibrations' shifts with pressure, for the crystal as relaxed in r²SCAN+U (U = 2.5 eV on Fe)", "program": "dft"}, "notes": ["The remaining notes are on the crystal's structure and ground state.", "In our tests on five chlorides and bromides, the gap in r²SCAN with a U was up to 1.5 eV too narrow. We have tested no fluoride, whose gap may be several eV too narrow.", "r²SCAN+U can choose the wrong magnetic order, or give one to a crystal that really has none.", "With a U, an order of the d orbitals can distort a crystal far more than it really does."], "caution": "Some of these results are doubtful; see the notes after them.", "structure": {"cell": {"a": 4.933, "b": 5.004, "c": 5.334, "alpha": 63.06, "beta": 62.73, "gamma": 60.84}, "sites": [["Fe", "1a", 0, 0, 0], ["Ge", "1h", 0.5, 0.5, 0.5], ["F", "2i", 0.1412, 0.3972, 0.7351], ["F", "2i", 0.2658, 0.8509, 0.2712], ["F", "2i", 0.4033, 0.7312, 0.7262]], "relaxed_in": "r²SCAN+U (U = 2.5 eV on Fe)", "starting_structure": "a calculated one, made by putting other elements into a structure from the Materials Project or the Crystallography Open Database and relaxing it with the learned potential PET-OMat"}, "ground_state": {"method": "r²SCAN+U", "program": "dft", "energy_above_hull_meV_per_atom": 0, "magnetic_order": "antiferromagnetic"}, "notes_on_the_results": {"notes": ["No shifts with pressure are given, since the cell's shape doesn't follow smoothly.", "The remaining notes are on the crystal's structure and ground state.", "The crystal's relaxation began in space group R-3 with 8 atoms in the primitive cell, and didn't keep that symmetry."]}, "run_times": {"this_calculation": ["r²SCAN+U relaxation in a fixed cell, 11 runs (16 atoms, 200 k-points, spin-polarised): from 41 s (2 steps) to 1.8 min (5 steps) on 16 vCPUs (AMD EPYC), summing to 15 min."]}}